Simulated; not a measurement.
{"formula": "YScO2S", "space_group": "P2_1/m", "property": "band gap under pressure", "method": {"name": "r²SCAN, from cells of slightly less and more volume with the shape and atoms relaxed, at 0 K", "program": "dft", "known_error": "In our tests of r²SCAN on nine mostly stiff crystals without moments, the gap's dE/d ln V was on average 1.0 eV from the measured one and its dE/dP 7 meV per GPa, though a soft crystal's error per GPa can be many times that."}, "notes": ["The remaining notes are on the crystal's structure and ground state.", "The gap in r²SCAN is typically 20 to 30% too narrow, by our tests."], "caution": "Some of these results are doubtful; see the notes after them.", "values": {"gap_slope_with_pressure_meV_per_GPa": 4.6, "gap_slope_with_log_volume_eV": -0.3, "least_direct_gap_slope_with_log_volume_eV": null, "hydrostatic_bulk_modulus_GPa": 66.0}, "structure": {"cell": {"a": 6.339, "b": 3.925, "c": 7.295, "beta": 113.56}, "sites": [["Y", "2e", 0.1925, 0.25, 0.4417], ["Sc", "2e", 0.1609, 0.25, 0.9396], ["O", "2e", 0.9591, 0.25, 0.0985], ["O", "2e", 0.9935, 0.25, 0.6365], ["S", "2e", 0.5216, 0.25, 0.268]], "relaxed_in": "r²SCAN", "starting_structure": "a calculated one from the Alexandria database"}, "ground_state": {"method": "r²SCAN", "program": "dft", "energy_above_hull_meV_per_atom": 51, "band_gap_eV": 3.29, "magnetic_order": "none"}, "notes_on_the_results": {"notes": ["With 2% less and more volume (steps of 0.02 in ln V), and the shape and atoms relaxed, the pressure changes by +1.41 and −1.24 GPa, which is a bulk modulus of 66.0 GPa. Each 1% of volume changes a by 0.73%, b by 0.26% and c by 0.41%, and the angles too.", "The r²SCAN gap changes by +10 meV when squeezed and by −3 meV when stretched, so dE/d ln V is −0.30 eV and dE/dP is 4.6 meV per GPa. The two sides differ, so that slope is rough.", "The least direct gap changes by −8 meV when squeezed and by −28 meV when stretched. Those make no single slope. The squeezed side alone gives a dE/d ln V of 0.41 eV and the stretched side −1.40, and neither counts as a result.", "A slope of under 1 eV in the volume is within the method's error, so even its sign is unsure."]}, "run_times": {"this_property": ["r²SCAN relaxation in a fixed cell, 7 runs (10 atoms, 240 k-points): from 9 s to 22 s (both of those: 5 steps) on 16 vCPUs, summing to 1.7 min.", "r²SCAN single point with band energies, 3 runs (10 atoms, 54 k-points): from 13 s (bands at 64 k-points) to 17 s (bands at 78 k-points) on 4 vCPUs (Intel Xeon), summing to 44 s.", "Together these used 30 vCPU-minutes."]}}